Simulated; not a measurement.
{"formula": "RbScAs2O7", "space_group": "P2_1/c", "property": "band gap under pressure", "method": {"name": "r²SCAN, from cells of slightly less and more volume with the shape and atoms relaxed, at 0 K", "program": "dft", "known_error": "In our tests of r²SCAN on nine mostly stiff crystals without moments, the gap's dE/d ln V was on average 1.0 eV from the measured one and its dE/dP 7 meV per GPa, though a soft crystal's error per GPa can be many times that."}, "notes": ["The remaining notes are on the crystal's structure and ground state.", "The gap in r²SCAN is typically 20 to 30% too narrow, by our tests."], "caution": "Some of these results are doubtful; see the notes after them.", "structure": {"cell": {"a": 7.838, "b": 10.666, "c": 8.811, "beta": 106.53}, "sites": [["Rb", "4e", 0.1701, 0.1781, 0.0502], ["Sc", "4e", 0.2353, 0.5991, 0.2654], ["As", "4e", 0.1375, 0.5931, 0.8355], ["As", "4e", 0.4422, 0.6383, 0.6922], ["O", "4e", 0.0007, 0.0114, 0.2221], ["O", "4e", 0.086, 0.7353, 0.756], ["O", "4e", 0.1464, 0.5887, 0.0244], ["O", "4e", 0.3074, 0.6087, 0.5127], ["O", "4e", 0.3507, 0.5521, 0.8221], ["O", "4e", 0.3534, 0.0808, 0.7782], ["O", "4e", 0.4523, 0.7124, 0.2523]], "relaxed_in": "r²SCAN", "starting_structure": "a measured one from the Crystallography Open Database"}, "values": {"gap_slope_with_pressure_meV_per_GPa": 36.6, "gap_slope_with_log_volume_eV": -1.45, "least_direct_gap_slope_with_log_volume_eV": -2.13, "hydrostatic_bulk_modulus_GPa": 39.6}, "ground_state": {"method": "r²SCAN", "program": "dft", "energy_above_hull_meV_per_atom": 0, "band_gap_eV": 4.63, "magnetic_order": "none"}, "notes_on_the_results": {"notes": ["With 2% less and more volume (steps of 0.02 in ln V), and the shape and atoms relaxed, the pressure changes by +0.83 and −0.76 GPa, which is a bulk modulus of 39.6 GPa. Each 1% of volume changes a by 0.52%, b by 0.27% and c by 0.24%, and the angles too.", "The r²SCAN gap changes by +29 meV when squeezed and by −29 meV when stretched, so dE/d ln V is −1.45 eV and dE/dP is 36.6 meV per GPa.", "The least direct gap changes by +42 meV when squeezed and by −43 meV when stretched, so its dE/d ln V is −2.13 eV and its dE/dP is 53.8 meV per GPa.", "Its elastic constants didn't settle whether the structure is mechanically stable, and these results are for it with its symmetry kept."]}, "run_times": {"this_property": ["r²SCAN relaxation in a fixed cell, 7 runs (44 atoms, 60 k-points): from 32 s (4 steps) to 1.7 min (8 steps) on 16 vCPUs, summing to 6.5 min.", "r²SCAN single point with band energies, 3 runs (44 atoms, 16 k-points, bands at 57 k-points): 22 to 27 s each on 16 vCPUs, summing to 75 s.", "Together these used 2.1 vCPU-hours."]}}